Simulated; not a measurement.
{"formula": "In(IO3)3", "space_group": "P6_3", "property": "elastic stiffness", "method": {"name": "r²SCAN, from the stresses under strains of about 1% with the atoms relaxed, at 0 K", "program": "dft", "known_error": "In our tests of r²SCAN on semiconductors and insulators without moments, the bulk modulus was typically 6% from the measured one (167 crystals), and the shear modulus 4%, mostly too high (57)."}, "notes": ["The constants are the independent ones, in Voigt's notation, with x along a and y in the plane of a and b.", "The first three moduli are a polycrystal's, as Hill's means of Reuss's and Voigt's bounds, and they give the sound speeds and the Debye temperature. The hydrostatic bulk modulus is a single crystal's, in the limit of zero pressure. The minimum conductivity is Cahill's estimate of what vibrations alone would carry in the same solid fully disordered, at high temperature, and isn't the crystal's.", "An elastically stable crystal can still have unstable vibrations.", "The values leave out spin–orbit coupling.", "The remaining notes are on the crystal's structure and ground state.", "A real form can lie above another if it is made at high pressure or temperature. DFT can also misrank two forms, as r²SCAN puts rutile above anatase, and hcp Co above bcc.", "The gap in r²SCAN is typically 20 to 30% too narrow, by our tests."], "caution": "The crystal's structure or ground state is in some doubt; see the notes after the results.", "values": {"bulk_modulus_GPa": 28.2, "shear_modulus_GPa": 14.3, "young_modulus_GPa": 36.7, "poisson_ratio": 0.28, "elastically_stable": true, "elastic_constants_GPa": {"C11": 61.1, "C12": 24.4, "C13": 22.8, "C33": 24.8, "C44": 18.0}, "density_g_per_cm3": 5.01, "hydrostatic_bulk_modulus_GPa": 24.6, "bulk_modulus_bounds_GPa": [24.6, 31.9], "shear_modulus_bounds_GPa": [12.6, 16.0], "universal_anisotropy_index": 1.6, "bulk_over_shear_modulus": 1.98, "young_moduli_along_x_y_z_GPa": [39.8, 39.8, 12.6], "linear_compressibilities_along_x_y_z_per_TPa": [1.85, 1.85, 36.9], "longitudinal_sound_speed_km_per_s": 3.07, "transverse_sound_speed_km_per_s": 1.69, "mean_sound_speed_km_per_s": 1.88, "debye_temperature_K": 221, "minimum_lattice_thermal_conductivity_W_per_m_K": 0.56}, "structure": {"cell": {"a": 9.617, "c": 5.29}, "sites": [["In", "2b", "1/3", "2/3", 0], ["I", "6c", 0.0191, 0.3342, 0.6401], ["O", "6c", 0.0558, 0.2289, 0.8841], ["O", "6c", 0.12, 0.5389, 0.7743], ["O", "6c", 0.1822, 0.714, 0.2415]], "relaxed_in": "r²SCAN", "starting_structure": "a measured one from the Crystallography Open Database"}, "ground_state": {"method": "r²SCAN", "program": "dft", "energy_above_hull_meV_per_atom": 9, "magnetic_order": "none"}, "notes_on_the_results": {"notes": ["The remaining notes are on the crystal's structure and ground state.", "The crystal lies 9 meV per atom above another structure of this formula, a measured one (COD 4503557) in space group R-3."]}, "run_times": {"this_property": ["r²SCAN relaxation in a fixed cell for the elastic constants, 5 runs (26 atoms, 54 k-points): from 20 s (3 steps) to 70 s (6 steps) on 16 vCPUs (AMD EPYC), summing to 3.5 min."]}}